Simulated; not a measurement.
{"material": "amorphous SiO₂/largely crystalline HfO₂ with an oxide layer of 50% In and 50% U", "family": "dipole layers between amorphous silica and largely crystalline hafnia", "design": {"dopant": "U", "codopant": "In", "share": 50}, "added_cations_1e14_per_cm2": {"In": 3.63, "U": 3.63}, "method": "Learned potentials made this structure. NEP89 quenched the two films, and PET-MAD relaxed them, and then, with every mass set to 25 u, melted the middle of the stack at 5000 K, held it at 3200 K for 4.5 ps, cooled it to 1400 K in 9 ps and then to 100 K, and relaxed it. r²SCAN at 500 eV (PAW, Γ point, dipole correction) then relaxed it for up to 12 steps, towards 0.12 eV/Å. Atoms tagged 0 stayed where the potentials put them, and those tagged 2 moved as one body. The undoped stacks' and crystalline oxides' values were calculated beforehand in the DFT code, with the same PAW files. A threshold shift is the vacuum step of a blank, which is the same stack with a layer of HfO₂, less this stack's.", "check_against_measurements": "This method missed its check: for six elements, differences between mean shifts were 0.32 V off, where 0.25 was allowed and predicting no change gives 0.44. That supports a large change's direction, and not its size. The other quantities are unchecked. No measured shift was compared for In. No measured shift was compared for U.", "limits": "There is no silicon channel, gate metal or fixed charge, and the layer was put at the interface by hand. The potentials have no explicit long-range electrostatics. PET-MAD's energies favour large dipoles more than r²SCAN's do, so it probably exaggerates differences between layers. The slab's free faces can set its gap. The melt's height is fixed by an assumed volume for each oxide, which the added thickness mostly repeats.", "note": "This is one small glass. Its step scatters from glass to glass by 0.6 to 1.2 V, depending on the layer, so only the mean of many is a prediction. A state's shares are as the DFT code divides it among the atoms, and another division would give other shares.", "zero_of_the_shifts": "The blank only adds HfO₂ to HfO₂, which should shift nothing, yet its vacuum step lies 0.26 ± 0.05 V from that of the stack with no layer, for an unknown cause. So the zero of these shifts is unsure by about that much, and those from the blank were mostly more negative than the measured ones. This layer's mean shift is negative from the blank and positive from the stack with no layer, so the calculation doesn't show which way it moves a threshold.", "threshold_shift_of_all_cells_V": {"mean": -0.14, "standard_error": 0.062, "cells": 125, "mean_from_the_stack_with_no_layer": 0.115}, "r2SCAN": {"vacuum_step_hafnia_less_silica_eV": -1.483, "slab_gap_eV": 2.168, "highest_filled_state_shares": {"O": 0.87, "Si": 0.01, "Hf": 0.01, "In": 0.01, "U": 0.11}, "lowest_empty_state_shares": {"O": 0.09, "Si": 0.0, "Hf": 0.0, "In": 0.0, "U": 0.91}, "threshold_shift_V": 0.069, "largest_force_left_eV_per_angstrom": 0.081, "dopants": {"In": {"effective_coordination_number": 4.41, "oxygen_bond_angstrom": 2.114, "share_of_its_oxygens_on_Si": 0.13, "share_of_its_oxygens_on_Hf": 0.53}, "U": {"effective_coordination_number": 4.12, "oxygen_bond_angstrom": 2.001, "share_of_its_oxygens_on_Si": 0.22, "share_of_its_oxygens_on_Hf": 0.28}}, "Si_O_Si_bridges": 45, "oxygens_on_one_Si": 6, "O_O_bonds": 0}, "structure_from_the_learned_potentials": {"cell_angstrom": [10.5, 10.5, 30.0], "elements": "O O O O O Si Si O Si Si Si O Si Si O O O Si O Si Si O O Si Si Si O O O O O Si O O O O O O O O Si O O O Si O O O O O O O O Si O O O Si Si O Si Si Si O Si O Si O O O O O Hf O O O Hf O Hf O O O O O O O Hf O O O Hf Hf O O O O Hf O O O O O O Hf Hf O Hf O Hf O O Hf O O Hf Hf O O Hf O Hf O Hf O Hf O Hf O O Hf O Hf O O Hf O O O O O O O Hf Hf In O O U O In O U U O O O O In O O O O O O In O O O U O", "tags": "10101100000011110010110100110001001100111010000101011100101101001011011021122222121211221221222121211111111222211122211221121112221212122121121111111111111111111111111111", "positions_angstrom": [[9.44, 7.452, 10.299], [6.463, 9.793, 5.305], [8.413, 6.156, 12.31], [7.145, 3.904, 5.686], [6.233, 4.723, 12.833], [9.342, 0.802, 9.074], [5.062, 9.721, 6.143], [4.737, 3.018, 6.229], [2.286, 0.317, 6.223], [1.471, 7.931, 7.492], [6.609, 5.971, 8.578], [3.157, 4.156, 7.959], [2.253, 5.21, 12.085], [8.561, 6.152, 10.711], [1.197, 8.103, 9.059], [5.267, 2.416, 13.249], [5.326, 6.929, 8.204], [5.747, 4.28, 6.421], [2.404, 6.779, 12.463], [3.699, 2.698, 7.419], [0.117, 8.571, 10.163], [4.972, 3.284, 10.858], [3.79, 0.089, 5.587], [4.979, 3.766, 12.413], [8.681, 3.822, 6.254], [6.807, 9.943, 8.572], [9.925, 10.001, 9.83], [2.784, 1.503, 13.185], [4.597, 8.189, 6.034], [6.177, 4.528, 7.972], [0.676, 4.201, 8.598], [4.1, 2.096, 10.18], [8.748, 3.639, 7.874], [8.982, 10.395, 5.366], [0.906, 4.502, 12.647], [7.02, 6.11, 10.128], [1.889, 9.407, 6.934], [8.011, 6.479, 7.858], [9.751, 2.202, 9.792], [7.705, 0.716, 9.053], [2.157, 4.058, 9.286], [4.516, 2.015, 8.638], [6.302, 7.224, 13.522], [9.978, 0.842, 7.582], [9.97, 1.032, 5.966], [5.452, 10.163, 7.682], [8.366, 7.775, 5.543], [2.533, 2.63, 10.064], [2.732, 6.909, 7.24], [3.83, 8.611, 11.119], [0.962, 0.732, 5.359], [2.912, 0.238, 15.903], [4.435, 0.644, 10.887], [2.487, 8.338, 12.075], [9.45, 2.54, 5.607], [2.49, 1.681, 7.096], [1.174, 0.603, 18.876], [7.912, 9.303, 5.884], [5.094, 9.636, 11.07], [6.204, 9.277, 9.936], [9.066, 6.73, 6.598], [7.221, 5.898, 13.38], [4.341, 6.862, 6.894], [4.889, 5.607, 5.989], [6.254, 8.785, 13.942], [9.337, 5.275, 5.916], [9.729, 3.698, 9.151], [5.897, 9.665, 12.522], [0.046, 7.358, 6.928], [2.308, 5.183, 10.431], [9.243, 4.766, 10.246], [7.828, 9.237, 7.518], [9.526, 9.501, 23.155], [1.437, 9.468, 20.749], [8.636, 8.432, 18.76], [0.139, 0.751, 22.875], [6.858, 7.75, 24.246], [5.706, 2.5, 24.685], [4.267, 2.499, 23.165], [2.898, 9.492, 24.628], [9.294, 9.536, 20.99], [0.454, 6.001, 24.691], [1.317, 5.977, 20.829], [5.707, 6.004, 24.685], [6.212, 0.908, 19.183], [9.342, 2.542, 21.022], [6.859, 4.251, 24.251], [2.897, 5.995, 24.639], [1.162, 2.502, 17.283], [0.14, 4.249, 22.878], [9.524, 2.501, 23.158], [2.502, 7.708, 20.559], [2.861, 0.749, 22.68], [5.387, 4.249, 22.869], [2.898, 2.491, 24.644], [3.894, 4.333, 19.149], [9.525, 6.001, 23.154], [4.013, 2.409, 20.975], [0.455, 2.498, 24.695], [6.488, 4.479, 19.26], [3.748, 5.612, 17.028], [0.34, 1.852, 14.718], [0.878, 7.721, 19.007], [5.296, 2.724, 19.467], [10.463, 5.942, 19.135], [6.487, 3.638, 16.37], [10.407, 9.552, 19.185], [5.388, 7.747, 22.86], [4.27, 5.997, 23.164], [2.864, 7.737, 22.679], [8.146, 2.504, 24.623], [7.917, 7.943, 20.563], [8.998, 6.066, 20.747], [3.922, 6.002, 21.017], [1.607, 7.746, 24.264], [1.605, 4.246, 24.271], [8.114, 4.251, 22.666], [10.043, 9.782, 17.015], [4.964, 6.065, 18.738], [8.114, 0.755, 22.666], [6.855, 0.751, 24.248], [9.242, 4.066, 18.963], [2.6, 0.605, 20.462], [8.146, 9.501, 24.616], [2.549, 4.362, 20.623], [6.477, 6.293, 17.306], [7.808, 0.827, 20.541], [2.862, 4.238, 22.687], [0.456, 9.498, 24.692], [4.271, 9.497, 23.157], [6.75, 9.586, 20.861], [1.607, 0.747, 24.266], [1.529, 2.509, 20.53], [0.142, 7.751, 22.87], [8.04, 4.106, 20.585], [5.707, 9.501, 24.678], [8.146, 6.004, 24.618], [3.964, 9.424, 21.097], [8.117, 7.748, 22.663], [6.802, 2.568, 20.941], [9.386, 6.18, 17.401], [5.385, 0.751, 22.863], [0.118, 2.419, 19.107], [5.277, 9.295, 19.466], [6.78, 2.573, 14.617], [3.813, 7.742, 18.998], [1.337, 4.517, 18.766], [2.744, 3.913, 16.92], [9.159, 0.918, 19.047], [0.93, 0.627, 16.292], [9.115, 3.523, 16.291], [7.874, 4.928, 16.917], [10.229, 3.711, 14.345], [2.667, 9.309, 13.334], [1.038, 8.742, 11.462], [3.338, 3.133, 15.38], [7.569, 9.161, 14.787], [8.002, 9.144, 16.809], [8.003, 5.44, 14.718], [3.751, 0.066, 18.918], [8.579, 2.882, 13.624], [6.035, 9.362, 17.542], [0.991, 4.649, 15.418], [4.287, 2.405, 17.74], [4.712, 0.494, 17.058], [3.582, 4.502, 12.694], [5.677, 0.977, 15.292], [4.869, 9.178, 14.72], [3.918, 0.369, 13.982], [6.209, 7.335, 19.802]]}, "structure_after_r2SCAN": {"cell_angstrom": [10.5, 10.5, 30.0], "elements": "O O O O O Si Si O Si Si Si O Si Si O O O Si O Si Si O O Si Si Si O O O O O Si O O O O O O O O Si O O O Si O O O O O O O O Si O O O Si Si O Si Si Si O Si O Si O O O O O Hf O O O Hf O Hf O O O O O O O Hf O O O Hf Hf O O O O Hf O O O O O O Hf Hf O Hf O Hf O O Hf O O Hf Hf O O Hf O Hf O Hf O Hf O Hf O O Hf O Hf O O Hf O O O O O O O Hf Hf In O O U O In O U U O O O O In O O O O O O In O O O U O", "tags": "10101100000011110010110100110001001100111010000101011100101101001011011021122222121211221221222121211111111222211122211221121112221212122121121111111111111111111111111111", "positions_angstrom": [[9.465, 7.456, 10.341], [6.463, 9.793, 5.305], [8.362, 6.167, 12.305], [7.145, 3.904, 5.686], [6.141, 4.859, 12.985], [9.328, 0.816, 9.064], [5.062, 9.721, 6.143], [4.737, 3.018, 6.229], [2.286, 0.317, 6.223], [1.471, 7.931, 7.492], [6.609, 5.971, 8.578], [3.157, 4.156, 7.959], [2.206, 5.361, 12.046], [8.563, 6.161, 10.706], [1.191, 8.116, 9.06], [5.186, 2.538, 13.252], [5.326, 6.929, 8.204], [5.747, 4.28, 6.421], [2.433, 6.919, 12.435], [3.699, 2.698, 7.419], [0.117, 8.599, 10.163], [5.034, 3.399, 10.846], [3.79, 0.089, 5.587], [4.931, 3.886, 12.403], [8.681, 3.822, 6.254], [6.807, 9.943, 8.572], [9.881, 9.998, 9.812], [2.685, 1.651, 13.366], [4.597, 8.189, 6.034], [6.177, 4.528, 7.972], [0.676, 4.201, 8.598], [4.142, 2.2, 10.185], [8.748, 3.639, 7.874], [8.982, 10.395, 5.366], [0.842, 4.746, 12.651], [7.022, 6.13, 10.126], [1.889, 9.407, 6.934], [8.011, 6.479, 7.858], [9.751, 2.207, 9.793], [7.693, 0.742, 9.016], [2.158, 4.117, 9.286], [4.516, 2.015, 8.638], [6.272, 7.423, 13.489], [9.978, 0.842, 7.582], [9.97, 1.032, 5.966], [5.452, 10.163, 7.682], [8.366, 7.775, 5.543], [2.577, 2.73, 10.107], [2.732, 6.909, 7.24], [3.832, 8.741, 11.092], [0.962, 0.732, 5.359], [2.843, 0.668, 15.965], [4.445, 0.774, 10.934], [2.504, 8.479, 12.055], [9.45, 2.54, 5.607], [2.49, 1.681, 7.096], [0.966, 1.228, 18.908], [7.912, 9.303, 5.884], [5.094, 9.764, 11.09], [6.21, 9.353, 9.975], [9.066, 6.73, 6.598], [7.161, 6.081, 13.387], [4.341, 6.862, 6.894], [4.889, 5.607, 5.989], [6.226, 8.967, 13.981], [9.337, 5.275, 5.916], [9.729, 3.702, 9.15], [5.851, 9.828, 12.567], [0.046, 7.358, 6.928], [2.26, 5.292, 10.39], [9.238, 4.773, 10.246], [7.828, 9.237, 7.518], [9.243, 10.154, 23.208], [1.194, 10.112, 20.792], [8.478, 8.964, 18.826], [-0.144, 1.404, 22.928], [6.575, 8.403, 24.298], [5.423, 3.154, 24.738], [3.984, 3.152, 23.218], [2.615, 10.145, 24.68], [9.037, 10.182, 21.034], [0.171, 6.654, 24.744], [1.056, 6.601, 20.872], [5.424, 6.657, 24.738], [6.016, 1.609, 19.167], [9.072, 3.187, 21.07], [6.575, 4.904, 24.304], [2.614, 6.648, 24.692], [1.058, 3.082, 17.323], [-0.143, 4.902, 22.931], [9.24, 3.154, 23.21], [2.266, 8.333, 20.608], [2.578, 1.402, 22.733], [5.104, 4.902, 22.922], [2.615, 3.144, 24.697], [3.679, 5.019, 19.175], [9.242, 6.654, 23.206], [3.751, 3.078, 21.013], [0.172, 3.151, 24.748], [6.276, 5.113, 19.264], [3.628, 6.228, 16.988], [0.271, 2.361, 14.804], [0.689, 8.353, 19.059], [5.062, 3.393, 19.522], [10.232, 6.599, 19.178], [6.371, 4.133, 16.353], [10.187, 10.182, 19.24], [5.105, 8.4, 22.912], [3.986, 6.65, 23.217], [2.581, 8.39, 22.732], [7.862, 3.158, 24.676], [7.678, 8.578, 20.626], [8.753, 6.706, 20.814], [3.643, 6.648, 21.105], [1.323, 8.399, 24.317], [1.322, 4.899, 24.324], [7.831, 4.904, 22.719], [9.86, 10.372, 17.087], [4.806, 6.694, 18.666], [7.831, 1.408, 22.718], [6.572, 1.404, 24.301], [9.027, 4.719, 19.03], [2.363, 1.247, 20.504], [7.862, 10.154, 24.668], [2.314, 5.016, 20.658], [6.36, 6.853, 17.261], [7.571, 1.484, 20.57], [2.579, 4.892, 22.74], [0.172, 10.152, 24.745], [3.988, 10.15, 23.21], [6.505, 10.232, 20.86], [1.324, 1.4, 24.319], [1.275, 3.165, 20.534], [-0.141, 8.404, 22.923], [7.802, 4.749, 20.642], [5.424, 10.154, 24.731], [7.863, 6.658, 24.67], [3.704, 10.053, 21.144], [7.833, 8.402, 22.716], [6.54, 3.224, 20.99], [9.186, 6.756, 17.406], [5.102, 1.404, 22.916], [-0.092, 3.068, 19.088], [5.026, 9.874, 19.52], [6.635, 2.939, 14.676], [3.602, 8.333, 19.046], [1.115, 5.178, 18.762], [2.569, 4.544, 16.944], [8.954, 1.565, 19.102], [0.86, 1.146, 16.384], [9.032, 4.023, 16.415], [7.737, 5.425, 16.958], [10.072, 4.166, 14.392], [2.718, 9.473, 13.298], [1.045, 8.856, 11.448], [3.228, 3.844, 15.399], [7.53, 9.335, 14.842], [7.814, 9.541, 16.873], [7.99, 5.783, 14.744], [3.552, 0.725, 18.98], [8.472, 3.225, 13.737], [5.876, 9.915, 17.66], [0.821, 5.169, 15.41], [4.089, 3.07, 17.752], [4.617, 1.151, 17.176], [3.52, 4.597, 12.611], [5.658, 1.3, 15.416], [4.874, 9.393, 14.8], [3.886, 0.546, 14.073], [6.003, 7.933, 19.829]]}, "run_times": ["melt and quench of 2 cells with the learned potential PET-MAD, 64 runs (170 atoms): 2,720 to 5,560 s each on 4 vCPUs (AMD EPYC, Intel Xeon).", "r²SCAN relaxation, 128 runs (170 atoms): 458 to 3,159 s each on 16 vCPUs (AMD EPYC, Intel Xeon).", "HSE06 single point, 4 runs (170 atoms): 828 to 1,350 s each on 16 vCPUs (AMD EPYC, Intel Xeon)."]}